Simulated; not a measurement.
{"formula": "CrRh2Cu", "space_group": "Pmmm", "property": "altermagnetism and spin splitting", "method": {"name": "r²SCAN", "program": "dft", "known_error": "Its classing of a given order agreed with a second analysis for all 137 antiferromagnets in our tests, so it is as sure as the calculated order and structure."}, "notes": ["The remaining notes are on the crystal's structure and ground state.", "r²SCAN puts the magnetic metals Cr, Fe and Co too low in energy beside many of their compounds, so one that has been made can seem unstable, most of all where that element is among its competing phases.", "r²SCAN can give a metal moments that are too large, or that the real one lacks, and can choose the wrong order."], "values": {"is_altermagnet": false, "largest_spin_moment_within_a_sphere_μB": 2.58}, "structure": {"cell": {"a": 2.715, "b": 3.553, "c": 5.413}, "sites": [["Cr", "1a", 0, 0, 0], ["Rh", "2t", 0.5, 0.5, 0.2512], ["Cu", "1c", 0, 0, 0.5]], "relaxed_in": "r²SCAN", "starting_structure": "a calculated one from the Alexandria database"}, "ground_state": {"method": "r²SCAN", "program": "dft", "energy_above_hull_meV_per_atom": 51, "magnetic_order": "antiferromagnetic"}, "notes_on_the_results": {"notes": ["In the calculated order, spins are opposed in all of the Cr–Cr pairs at 2.71 Å and in all at 3.55 Å. The real crystal's pattern can be another.", "It isn't an altermagnet, since a translation takes one spin's atoms to the other's, which makes the two spins' bands the same at every k-point. None of the orders that were searched is one."]}}